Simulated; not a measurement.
{"formula": "Mg(OH)2", "space_group": "P-3m1", "property": "the electronic and static permittivities, Born charges and optical vibrations at Γ", "method": {"name": "the dielectric response, starting from the crystal as relaxed in r²SCAN+rVV10", "program": "our DFT code", "run_in": "r²SCAN+rVV10", "as_run": ["Our DFT code calculated the response to a field by perturbation theory in r²SCAN, and the vibrations at Γ from displacements in r²SCAN+rVV10, for the relaxed crystal."], "by_quantity": ["birefringence: r²SCAN, of the electrons alone, at long wavelengths; in size", "electronic permittivity: r²SCAN", "refractive index: r²SCAN, of the electrons alone, at long wavelengths"], "in_general": "Perturbation theory gives the electronic permittivity and, except in most magnets, the Born charges. Where it can't take the ground state's functional, another stands in. Harmonic vibrations give the ions' part. Against measurements, r²SCAN's electronic permittivity was typically 5% off (HSE06's 2%), at worst 31% high or 66% low, and the top frequency 3%. Across 120 crystals, r²SCAN's static permittivity was typically 4% off below 20, and 21% above. Our DFT code gives the electrons' response and force constants. A repeat uses VASP. Our own scripts take slopes where runs give only forces or Berry phases, impose symmetry and sum rules, find the modes, and apply Gonze and Lee's formulas."}, "notes": ["Our DFT code calculated the response to a field by perturbation theory in r²SCAN, and the vibrations at Γ from displacements in r²SCAN+rVV10, for the relaxed crystal."], "values": {"electronic_permittivity": "2.53 (in r²SCAN)", "static_permittivity": 7.4, "refractive_index": "1.59 (in r²SCAN)", "birefringence": "0.004 (in r²SCAN)", "lowest_optical_vibration_at_Γ_in_cm⁻¹": 292, "highest_vibration_at_Γ_without_the_longitudinal_shift_in_cm⁻¹": 3823, "highest_vibration_at_Γ_with_the_longitudinal_shift_in_cm⁻¹": 3844}, "structure": {"cell": {"a": 3.134, "c": 4.612}, "sites": [["Mg", "1a", 0, 0, 0], ["O", "2d", "1/3", "2/3", 0.2249], ["H", "2d", "1/3", "2/3", 0.4333]], "relaxed_in": "r²SCAN+rVV10", "starting_structure": "a measured one from the Crystallography Open Database"}, "notes_on_the_results": {"notes": ["Electronic permittivity ε∞, with the ions held: 2.52 in the plane of a and b and 2.53 along c, with a mean of 2.53. Well below the gap and above the vibrations, the mean gives a refractive index of 1.590, and the birefringence is 0.004, with the higher index for a field along c.", "Born charges in e, as means over directions: Mg +2.03, O −1.42, H +0.41.", "Static permittivity, with the ions free and the cell held: 9.01 in the plane of a and b and 4.05 along c, with a mean of 7.36. Of the 4.83 that the ions add to the mean, 2.77 comes from the vibration at 410 cm⁻¹ (kinetic energy 93% H), 1.56 from that at 381 cm⁻¹ (58% Mg and 38% O) and 0.50 from that at 490 cm⁻¹ (58% Mg and 40% O). The polar vibrations' mean frequency, weighted by what each adds and taken over inverse squares, is 406 cm⁻¹.", "Optical vibrations at Γ, without the longitudinal shift, in cm⁻¹: 292 (×2), 381* (×2), 410* (×2), 467, 490*, 863 (×2), 3778, 3823*. Those marked * are infrared-active. The lowest one's kinetic energy is 99% O, and the highest one's 94% H. With the field that a long polar wave brings, the highest frequency in any direction is 3844 cm⁻¹."]}, "run_times": {"this_calculation": ["Our DFT code, r²SCAN+rVV10 finite-difference Γ-point phonons with their ground state (5 atoms, 288 k-points): 1.7 min on 4 vCPUs (Intel Xeon).", "Our DFT code, r²SCAN DFPT permittivity and Born charges with their ground state (5 atoms, 288 k-points): 9 s on 4 vCPUs (Intel Xeon).", "Together these used 7.5 vCPU-minutes."]}}